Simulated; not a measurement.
{"formula": "ZnPdF4", "space_group": "C2/c", "property": "band gap and magnetic moments under pressure", "method": {"name": "r²SCAN, from cells of slightly less and more volume with the shape and atoms relaxed, at 0 K", "program": "dft", "known_error": "In our tests of r²SCAN on nine mostly stiff crystals without moments, the gap's dE/d ln V was on average 1.0 eV from the measured one and its dE/dP 7 meV per GPa, though a soft crystal's error per GPa can be many times that, and those tests say nothing of a magnet's slopes."}, "notes": ["The remaining notes are on the crystal's structure and ground state.", "r²SCAN can choose the wrong magnetic order, or give one to a crystal that really has none."], "caution": "Some of these results are doubtful; see the notes after them.", "values": {"gap_slope_with_pressure_meV_per_GPa": 14.9, "gap_slope_with_log_volume_eV": -1.4, "least_direct_gap_slope_with_log_volume_eV": null, "log_moment_slope_with_log_volume": 0.01, "hydrostatic_bulk_modulus_GPa": 93.8}, "structure": {"cell": {"a": 7.239, "b": 11.206, "c": 5.056, "beta": 133.74}, "sites": [["Zn", "4e", 0, 0.0808, 0.25], ["Pd", "4e", 0, 0.6654, 0.25], ["F", "8f", 0.1734, 0.1988, 0.1823], ["F", "8f", 0.2367, 0.0431, 0.7838]], "relaxed_in": "r²SCAN", "starting_structure": "a calculated one from the Alexandria database"}, "ground_state": {"method": "r²SCAN", "program": "dft", "energy_above_hull_meV_per_atom": 65, "band_gap_eV": 2.07, "magnetic_order": "antiferromagnetic"}, "notes_on_the_results": {"notes": ["With 2% less and more volume (steps of 0.02 in ln V), and the shape and atoms relaxed, in the same magnetic order, the pressure changes by +1.96 and −1.79 GPa, which is a bulk modulus of 93.8 GPa. Each 1% of volume changes a by 0.29%, b by 0.51% and c by 0.18%, and the angles too.", "The r²SCAN gap changes by +27 meV when squeezed and by −29 meV when stretched, so dE/d ln V is −1.40 eV and dE/dP is 14.9 meV per GPa.", "The least direct gap changes by +17 meV when squeezed and by −34 meV when stretched. Those make no single slope. The squeezed side alone gives a dE/d ln V of −0.85 eV and the stretched side −1.68, and neither counts as a result.", "The integral of the spin density's size, which is 0.34 μB per atom, changes by −0.02% when squeezed and by +0.03% when stretched, so d ln m/d ln V is 0.01.", "The remaining notes are on the crystal's structure and ground state.", "Without a U, the gap in r²SCAN of a compound with moments on an open d shell can be several times too narrow."]}, "run_times": {"this_property": ["r²SCAN relaxation in a fixed cell, 7 runs (24 atoms, 128 k-points, spin-polarised): from 38 s (3 steps) to 65 s (4 steps) on 16 vCPUs (Intel Xeon), summing to 6.4 min.", "r²SCAN single point with band energies, 3 runs (24 atoms, 128 k-points, bands at 30 k-points, spin-polarised): 12 to 38 s each on 16 vCPUs, summing to 79 s.", "Together these used 2.1 vCPU-hours."]}}